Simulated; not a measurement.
{"formula": "Cr2FeAl", "space_group": "F-43m", "property": "magnetic ordering temperature, exchange couplings and magnons", "method": {"name": "r²SCAN linear response, with a classical Monte Carlo", "program": "The DFT code and UppASD 6.0.2"}, "notes": ["These values belong to the calculated collinear order, which may well not be the real one, and another order would have others.", "The spins are turned slightly, with all the electrons free to relax, and the energy is mapped on E = −Σ J e·e over pairs of unit vectors, so a positive J favours parallel spins.", "The model leaves out anisotropy, which can hold a collinear order against a small gain.", "The Curie–Weiss temperature is much rougher than an ordering temperature, and can have the wrong sign where couplings compete.", "A coupling's neighbours are the number of such pairs that an atom of its first site has, on average.", "An element's sites are numbered as they come in the structure.", "The remaining notes are on the crystal's structure and ground state.", "r²SCAN puts the magnetic metals Cr, Fe and Co too low in energy beside many of their compounds, so one that has been made can seem unstable, most of all where that element is among its competing phases.", "r²SCAN can choose the wrong magnetic order, or give one to a crystal that really has none."], "caution": "Some of these results are doubtful; see the notes after them.", "values": {"curie_temperature_K": null, "mean_field_temperature_K": null, "curie_weiss_temperature_K": -2550, "model_keeps_the_order": false, "magnon_bandwidth_meV": null, "mean_spins_with_what_they_induce_μB": {"Cr1": 2.76, "Cr2": 2.44, "Fe": 0.68}, "chief_couplings": [{"pair": "Cr1–Cr2", "distance_Å": 2.54, "neighbours": 4, "spins": "opposed", "J_meV": -166.6}, {"pair": "Cr1–Cr2", "distance_Å": 4.86, "neighbours": 12, "spins": "opposed", "J_meV": -11.6}, {"pair": "Cr2–Fe", "distance_Å": 2.54, "neighbours": 4, "spins": "opposed", "J_meV": 11.5}, {"pair": "Cr2–Fe", "distance_Å": 4.86, "neighbours": 12, "spins": "opposed", "J_meV": -1.1}, {"pair": "Cr1–Fe", "distance_Å": 2.93, "neighbours": 6, "spins": "parallel", "J_meV": -0.04}, {"pair": "Cr1–Cr1", "distance_Å": 4.15, "neighbours": 12, "spins": "parallel", "J_meV": 7.4}, {"pair": "Cr2–Cr2", "distance_Å": 4.15, "neighbours": 12, "spins": "parallel", "J_meV": 11.6}, {"pair": "Fe–Fe", "distance_Å": 4.15, "neighbours": 12, "spins": "parallel", "J_meV": -0.9}]}, "structure": {"cell": {"a": 5.863}, "sites": [["Cr", "4a", 0, 0, 0], ["Cr", "4c", 0.25, 0.25, 0.25], ["Fe", "4b", 0.5, 0.5, 0.5], ["Al", "4d", 0.75, 0.75, 0.75]], "relaxed_in": "r²SCAN", "starting_structure": "a calculated one from the Open Quantum Materials Database"}, "ground_state": {"method": "r²SCAN", "program": "dft", "energy_above_hull_meV_per_atom": 177, "magnetic_order": "ferrimagnetic"}, "notes_on_the_results": {"notes": ["In this calculation it is an insulator, with a gap of 0.15 eV. That is judged on a k-mesh, between whose points so narrow a gap may close.", "All of one atom's couplings add up to: Cr1 +907, Cr2 +905, Fe −35.9 meV. In such a sum each counts as positive where it favours this order. The model fades them out between 7 and 14 Å, and each sum is of the faded ones, though the chief couplings are given whole. In the model, parallel spins lie 517 meV per spin above this order, with the structure held.", "Cooled in UppASD, the model ends in another collinear order, 16 meV per spin below this order. That gain is 5.1% of the cooled state's energy. In that state the Cr2–Fe pairs at 2.54 Å that are opposed in this order have a mean cosine of +1.00, and the Cr2–Fe pairs at 4.86 Å that are opposed in this order have a mean cosine of +1.00.", "In a classical Monte Carlo (UppASD) the cooled state orders at 2690 K, against 3550 K in mean field. Since that state isn't the collinear order that was calculated, neither of its temperatures is given as a value. In a ferrimagnet the Curie–Weiss temperature describes only the susceptibility far above the transition, and says little about the transition itself.", "The response is on a k-mesh of 512 points, with a smearing of 0.05 eV. The DFT code warned that this smearing is too wide for a gap on that mesh, so the couplings may be far from those at 0 K.", "With the same couplings, quantum spins that all had one S would have mean-field and Curie–Weiss temperatures (S + 1)/S times as large as these classical ones. But the model's moments differ in size, and if the real spins do too, no such factor holds.", "For Cr, Mn, Fe and Ni, r²SCAN's couplings are usually too strong (judging by Alaei et al., arXiv:2504.15764). Classical spins order too low, which partly hides that in the temperature.", "The remaining notes are on the crystal's structure and ground state.", "Calculated moments can open a gap as narrow as this crystal's in one that is really a metal, as r²SCAN's do in TaSe₂, though a real gap may also be wider."]}, "run_times": {"this_property": ["r²SCAN single point (4 atoms, 7×7×7 k-mesh, spin-polarised, light settings): 7 s on 4 vCPUs (Intel Xeon).", "r²SCAN single point with exchange couplings (4 atoms, 8×8×8 k-mesh, spin-polarised): 2.9 min on 4 vCPUs (Intel Xeon).", "UppASD, classical Heisenberg Monte Carlo temperature scan with the model's ground state (3 spins and 1,052 couplings per cell, supercells of some thousands of spins): 6.0 min on 2 vCPUs (AMD EPYC).", "Together these used 24 vCPU-minutes."]}}